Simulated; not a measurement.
{"formula": "HfNbCN", "space_group": "R3m", "property": "plasma frequency and Fermi velocity", "method": {"name": "r²SCAN", "program": "The DFT code and BoltzTraP2 26.3.1", "known_error": "In our tests on 28 metals, its plasma frequencies missed the measured ones by 13% in the median and were mostly too high, most of all in the magnets Fe and FeSn, at 1.7 and 2.6 times the measured."}, "notes": ["BoltzTraP2 interpolated the bands from 1248 irreducible k-points. The sums over the Fermi surface are at 300 K, without spin–orbit coupling. The plasma frequency is Drude's, unscreened. All electrons are taken to have one mean free path λ, which isn't calculated. Correlations that make electrons heavier are left out."], "structure": {"cell": {"a": 3.186, "c": 15.716}, "sites": [["Hf", "3a", 0, 0, 0], ["Nb", "3a", 0, 0, 0.4947], ["C", "3a", 0, 0, 0.7489], ["N", "3a", 0, 0, 0.2478]], "relaxed_in": "r²SCAN", "starting_structure": "a calculated one from the Materials Project"}, "values": {"plasma_frequency_eV": 6.44, "rms_fermi_velocity_1e5_m_per_s": 7.43, "resistivity_times_mean_free_path_1e-16_ohm_m2": 9.37, "lowest_plasma_frequency_eV": 4.89, "highest_plasma_frequency_eV": 7.09, "resistivity_times_mean_free_path_along_best_axis_1e-16_ohm_m2": 7.9, "resistivity_times_mean_free_path_along_worst_axis_1e-16_ohm_m2": 14.9}, "ground_state": {"method": "r²SCAN", "program": "dft", "energy_above_hull_meV_per_atom": 51, "magnetic_order": "none"}, "notes_on_the_results": {"notes": ["The plasma frequency is 7.09 eV in the ab plane and 4.89 along c, with a root mean square of 6.44. On their own k-mesh, these sums have 0.33 states per eV and atom at the Fermi level.", "The resistivity times λ is 7.90 × 10⁻¹⁶ Ω m² in the ab plane and 14.9 along c, with a harmonic mean of 9.37."]}, "run_times": {"this_property": ["r²SCAN single point with band energies, 4 runs (4 atoms, 864 k-points): from 8 s (bands at 169 k-points) to 23 s (bands at 320 k-points) on 4 vCPUs, summing to 59 s.", "r²SCAN single point with band energies (4 atoms, 864 k-points, bands at 1,248 k-points): 6 s on 16 vCPUs (AMD EPYC).", "BoltzTraP2, band interpolation and Boltzmann transport, 3 runs (4 atoms, 3 bands): from 6 s (169 irreducible k-points) to 14 s (1,248 irreducible k-points) on 4 vCPUs (AMD EPYC), summing to 28 s.", "Together these used 7.4 vCPU-minutes."]}}